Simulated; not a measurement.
{"formula": "Mg2Ir5AlP2", "space_group": "P4/mbm", "property": "plasma frequency and Fermi velocity", "method": {"name": "r²SCAN", "program": "The DFT code and BoltzTraP2 26.3.1", "known_error": "In our tests on 28 metals, its plasma frequencies missed the measured ones by 13% in the median and were mostly too high, most of all in the magnets Fe and FeSn, at 1.7 and 2.6 times the measured."}, "notes": ["BoltzTraP2 interpolated the bands from 1216 irreducible k-points. The sums over the Fermi surface are at 300 K, without spin–orbit coupling. The plasma frequency is Drude's, unscreened. All electrons are taken to have one mean free path λ, which isn't calculated. Correlations that make electrons heavier are left out."], "values": {"plasma_frequency_eV": 5.04, "rms_fermi_velocity_1e5_m_per_s": 7.7, "resistivity_times_mean_free_path_1e-16_ohm_m2": 15.6, "lowest_plasma_frequency_eV": 2.9, "highest_plasma_frequency_eV": 7.72, "resistivity_times_mean_free_path_along_best_axis_1e-16_ohm_m2": 6.97, "resistivity_times_mean_free_path_along_worst_axis_1e-16_ohm_m2": 40.5}, "structure": {"cell": {"a": 9.292, "c": 3.367}, "sites": [["Mg", "4g", 0.1724, 0.6724, 0], ["Ir", "2c", 0, 0.5, 0.5], ["Ir", "8j", 0.0726, 0.2081, 0.5], ["Al", "2a", 0, 0, 0], ["P", "4g", 0.3706, 0.8706, 0]], "relaxed_in": "r²SCAN", "starting_structure": "a calculated one from the Alexandria database"}, "ground_state": {"method": "r²SCAN", "program": "dft", "energy_above_hull_meV_per_atom": 95, "magnetic_order": "none"}, "notes_on_the_results": {"notes": ["The plasma frequency is 2.90 eV in the ab plane and 7.72 along c, with a root mean square of 5.04. On their own k-mesh, these sums have 0.24 states per eV and atom at the Fermi level.", "The resistivity times λ is 40.5 × 10⁻¹⁶ Ω m² in the ab plane and 6.97 along c, with a harmonic mean of 15.6."]}, "run_times": {"this_property": ["r²SCAN single point with band energies, 10 runs (20 atoms, 144 k-points): from 20 s to 87 s (both of those: bands at 320 k-points) on 16 vCPUs, summing to 7.2 min.", "BoltzTraP2, band interpolation and Boltzmann transport, 5 runs (20 atoms): from 7 s (11 bands, 200 irreducible k-points) to 18 s (11 bands, 1,216 irreducible k-points) on 4 vCPUs, summing to 60 s.", "Together these used 2.0 vCPU-hours."]}}